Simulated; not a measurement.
{"film": "amorphous In–Ga–Zn oxide (In:Ga:Zn = 2:1:3)", "defect": "one added H", "method": "Plane-wave PAW DFT in VASP 6.6.1, with the potentials In_d, Ga_d_GW, Zn, O and H, at 450 eV, in a periodic amorphous cell of about 72 metal atoms, made self-consistent at the one k-point (¼, ¼, ¼). Each run begins with a rough one in PBEsol, which in a charged cell gives a BRMIX warning, as it starts from neutral atoms. Every run is a single point at a structure that r²SCAN relaxed in our DFT code, in a cell that a learned potential had quenched. A defect's structure is a minimum from a search about one site. It needn't be the lowest there, nor its charge the stable one. The cell has one defect for about 100 O, and a uniform background cancels any charge. Its O are matched to the perfect film's by the least movement, which also names any vacant site, and a distance from the defect is from the nearest of that site and its H. r²SCAN and LAK are meta-GGAs, and HSE06 is a screened hybrid. A shift is a core electron's binding energy, as XPS sees it, less its element's mean in the perfect cell. An initial-state shift has no hole, and is that of the depth of r²SCAN's 1s level, for the metals too. A shift with the hole comes from the cost in total energy of taking an electron from one atom's O 1s, In 3d, Ga 2p or Zn 2p shell and out of the cell, while the valence electrons relax, without spin, and the atoms and the other core electrons are held. That cost less the 1s level's depth is set against its mean over eight O, or two atoms of that metal, drawn at random from the perfect cell, and the difference is added to the initial-state shift. A defect's cell is aligned with the perfect one on the levels of the half of the atoms that lie furthest from the defect. The atoms described are any hydroxyl's O, the nearest metal to any H on metal and, where electrons are trapped, the nearby metal or pair of metals whose spheres gain most s electrons in r²SCAN. Beside an H, those must also match the metals that hold the electrons in our DFT code. If that leaves no O or no metal, the most changed one is added, which is that within 4 Å whose 1s level the defect moves most, up or down. In, Ga and Zn count as bonded to O within 2.65, 2.35 and 2.5 Å, and to H within 2.45, 2.2 and 2.25, and H to O within 1.3. Sites with no such form, which can be most of them, give no value. Two sites that lead to one form count once, and a quantity is over those that have it in all its methods.", "film's_making": "The film is modelled by 7 cubic, periodic and stoichiometric cells of 162 atoms, with no surface and no hydrogen of their own. A learned potential cooled each from a melt, at 10 K/ps from 1,900 to 700 K, at no pressure. 3 more of this film's cells were dropped for beginning to crystallise. r²SCAN relaxed the cells to zero pressure, though a cube keeps a shear stress of about 1 GPa, and aged them: it put a vacancy (neutral, and +2) or a proton at each O, or a hydride beside each metal atom, relaxed, undid that and relaxed again, and kept any form that was over 0.04 eV lower with no O–O or metal–metal bond. A wider search can still find lower ones. A sputtered or ALD film isn't made so, and its structure may differ.", "known_errors": "An initial-state shift can have the wrong sign beside a defect: in our first 450 or so defects, r²SCAN's hole added 0.4 to 1.0 eV at a hydroxyl, and took 0.3 to 1.0 eV from a metal with trapped electrons, 0.2 ± 0.1 from a hydride's metal and 0.1 ± 0.2 from an O beside a vacancy. Beside a charged defect that was alone, with no free carriers, the shifts would be roughly 0.2 eV higher for each positive charge and lower for each negative one, which can be 100% of them, and that isn't added. The few drawn atoms leave the zero of the shifts with a hole unsure by about 0.04 eV, or 8% of a shift of 0.5 eV. In five defects' cells, a cutoff of 600 eV or four k-points moved r²SCAN's shifts by at most 0.01 eV, or 2% of their mean size. Between gases, such shifts were within about 5% of those of PySCF with all electrons, though each metal had only two or three gases. No larger cell was tried, and no second code has repeated a film.", "lab_check": "Against hydroxyls' measured O 1s shifts in eight crystalline hydroxides and oxyhydroxides, r²SCAN's were 14% (0.16 eV) off on average, mostly too small, which passes our bar of 25%. LAK's and HSE06's were 12% off. In amorphous InGaZnO₄, ZnGa₂O₄ and ZnAl₂O₄, seven separations of O 1s from a metal's line, less the same in that metal's own oxide, were 92% (0.23 eV) off in r²SCAN, which misses that bar, though the sources themselves scatter by 0.1 to 0.3 eV. The shifts of metal–metal bonds in GaSe and InSe had the right sign and were 33% too small, but are too few for a test. No shift at a vacancy or a hydride was checked.", "summary_of": "XPS shifts", "density_g/cm³": 6.06, "cells": 7, "the Ga 2p shift of a metal with a share of the trapped electrons at charge −1 (with two electrons trapped on metals), with the hole, in eV": {"values": 5, "how_many_of_those_are_of_a_form_that": {"is shallow in r²SCAN, and may ionise in a larger cell": 1, "leaves a lasting rearrangement of the film": 4, "lies over another that a wider search found at its site": 2, "is of a sort that in HSE06 is almost never as stable as charge +1, except in Ga-rich films with no In": 5}, "mean": {"r²SCAN": -0.4, "LAK": -0.45, "HSE06": -0.44}, "standard_deviation": {"r²SCAN": 0.18, "LAK": 0.2}, "least": {"r²SCAN": -0.71, "LAK": -0.79, "HSE06": -0.82}, "most": {"r²SCAN": -0.24, "LAK": -0.3, "HSE06": -0.25}}, "the Ga 2p shift of the most changed metal within 4 Å at charge +1, with the hole, in eV": {"values": 4, "how_many_of_those_are_of_a_form_that": {"leaves a lasting rearrangement of the film": 1, "lies over another that a wider search found at its site": 1}, "mean": {"r²SCAN": 0.14, "LAK": 0.15, "HSE06": 0.14}, "standard_deviation": {"LAK": 0.23}, "least": {"r²SCAN": -0.16, "LAK": -0.16, "HSE06": -0.17}, "most": {"r²SCAN": 0.34, "LAK": 0.35, "HSE06": 0.33}}, "the Ga 2p shift of the nearest metal to an H on metal at charge −1, with the hole, in eV": {"values": 5, "how_many_of_those_are_of_a_form_that": {"is of a sort that usually isn't the lowest at this charge": 5, "lies over another that a wider search found at its site": 1, "leaves a lasting rearrangement of the film": 2}, "mean": {"r²SCAN": -0.18, "LAK": -0.19, "HSE06": -0.21}, "standard_deviation": {"r²SCAN": 0.27, "LAK": 0.26, "HSE06": 0.29}, "least": {"r²SCAN": -0.42, "LAK": -0.41, "HSE06": -0.45}, "most": {"r²SCAN": 0.28, "LAK": 0.25, "HSE06": 0.29}}, "the In 3d shift of a metal with a share of the trapped electrons at charge −1 (with two electrons trapped on metals), with the hole, in eV": {"values": 29, "how_many_of_those_are_of_a_form_that": {"leaves a lasting rearrangement of the film": 18, "is of a sort that in HSE06 is almost never as stable as charge +1, except in Ga-rich films with no In": 29, "is shallow in r²SCAN, and may ionise in a larger cell": 13, "lies over another that a wider search found at its site": 4, "relaxes to another structure in HSE06": 2}, "mean": {"r²SCAN": -0.43, "LAK": -0.44, "HSE06": -0.5}, "standard_deviation": {"r²SCAN": 0.32, "LAK": 0.32, "HSE06": 0.37}, "least": {"r²SCAN": -1.04, "LAK": -1.07, "HSE06": -1.22}, "most": {"r²SCAN": 0.17, "LAK": 0.16, "HSE06": 0.18}, "mean_by_the_atom's_neighbours,_or_for_a_hydroxyl's_H_by_its_O's": {"3 O (6 values)": {"r²SCAN": -0.33, "LAK": -0.34, "HSE06": -0.4}, "4 O (15 values)": {"r²SCAN": -0.32, "LAK": -0.33, "HSE06": -0.37}, "5 O (7 values)": {"r²SCAN": -0.71, "LAK": -0.73, "HSE06": -0.84}}}, "the In 3d shift of the most changed metal within 4 Å at charge +1, with the hole, in eV": {"values": 12, "how_many_of_those_are_of_a_form_that": {"lies over another that a wider search found at its site": 1, "leaves a lasting rearrangement of the film": 2}, "mean": {"r²SCAN": 0.21, "LAK": 0.21, "HSE06": 0.23}, "standard_deviation": {"r²SCAN": 0.32, "LAK": 0.34, "HSE06": 0.34}, "least": {"r²SCAN": -0.49, "LAK": -0.53, "HSE06": -0.5}, "most": {"r²SCAN": 0.66, "LAK": 0.68, "HSE06": 0.69}, "mean_by_the_atom's_neighbours,_or_for_a_hydroxyl's_H_by_its_O's": {"5 O (6 values)": {"r²SCAN": 0.28, "LAK": 0.29, "HSE06": 0.32}, "6 O (5 values)": {"r²SCAN": 0.05, "LAK": 0.04, "HSE06": 0.04}}}, "the In 3d shift of the nearest metal to an H on metal at charge −1, with the hole, in eV": {"values": 6, "how_many_of_those_are_of_a_form_that": {"leaves a lasting rearrangement of the film": 3, "is of a sort that usually isn't the lowest at this charge": 6}, "mean": {"r²SCAN": -0.15, "LAK": -0.16, "HSE06": -0.16}, "standard_deviation": {"r²SCAN": 0.12, "LAK": 0.13, "HSE06": 0.13}, "least": {"r²SCAN": -0.31, "LAK": -0.35, "HSE06": -0.35}, "most": {"r²SCAN": 0.01, "LAK": 0.0, "HSE06": 0.01}, "mean_by_the_atom's_neighbours,_or_for_a_hydroxyl's_H_by_its_O's": {"4 O and 1 H (3 values)": {"r²SCAN": -0.13, "LAK": -0.15, "HSE06": -0.14}, "5 O and 1 H (3 values)": {"r²SCAN": -0.17, "LAK": -0.18, "HSE06": -0.18}}}, "the O 1s shift of a hydroxyl's O at charge +1, with the hole, in eV": {"values": 29, "how_many_of_those_are_of_a_form_that": {"lies over another that a wider search found at its site": 3, "leaves a lasting rearrangement of the film": 11}, "mean": {"r²SCAN": 1.4, "LAK": 1.54, "HSE06": 1.42}, "standard_deviation": {"r²SCAN": 0.38, "LAK": 0.39, "HSE06": 0.39}, "least": {"r²SCAN": 0.53, "LAK": 0.66, "HSE06": 0.51}, "most": {"r²SCAN": 2.23, "LAK": 2.39, "HSE06": 2.27}, "mean_by_the_atom's_neighbours,_or_for_a_hydroxyl's_H_by_its_O's": {"In2Zn (8 values)": {"r²SCAN": 1.25, "LAK": 1.4, "HSE06": 1.27}, "In3 (3 values)": {"r²SCAN": 1.58, "LAK": 1.75, "HSE06": 1.62}, "InGaZn (5 values)": {"r²SCAN": 1.66, "LAK": 1.8, "HSE06": 1.69}, "InZn2 (5 values)": {"r²SCAN": 1.26, "LAK": 1.39, "HSE06": 1.27}, "Zn3 (5 values)": {"r²SCAN": 1.61, "LAK": 1.73, "HSE06": 1.64}}}, "the O 1s shift of a hydroxyl's O at charge −1 (with two electrons trapped on metals), with the hole, in eV": {"values": 29, "how_many_of_those_are_of_a_form_that": {"leaves a lasting rearrangement of the film": 18, "is of a sort that in HSE06 is almost never as stable as charge +1, except in Ga-rich films with no In": 29, "is shallow in r²SCAN, and may ionise in a larger cell": 16, "lies over another that a wider search found at its site": 6, "relaxes to another structure in HSE06": 2}, "mean": {"r²SCAN": 0.95, "LAK": 1.05, "HSE06": 0.93}, "standard_deviation": {"r²SCAN": 0.44, "LAK": 0.46, "HSE06": 0.46}, "least": {"r²SCAN": -0.05, "LAK": -0.04, "HSE06": -0.12}, "most": {"r²SCAN": 1.91, "LAK": 2.04, "HSE06": 1.9}, "mean_by_the_atom's_neighbours,_or_for_a_hydroxyl's_H_by_its_O's": {"In2Zn (5 values)": {"r²SCAN": 0.84, "LAK": 0.95, "HSE06": 0.81}, "InZn2 (6 values)": {"r²SCAN": 1.2, "LAK": 1.33, "HSE06": 1.19}, "Zn3 (4 values)": {"r²SCAN": 0.9, "LAK": 0.99, "HSE06": 0.88}}}, "the O 1s shift of the most changed O within 4 Å at charge −1, with the hole, in eV": {"values": 28, "how_many_of_those_are_of_a_form_that": {"leaves a lasting rearrangement of the film": 13, "is of a sort that usually isn't the lowest at this charge": 28, "relaxes to another structure in HSE06": 1, "lies over another that a wider search found at its site": 1}, "mean": {"r²SCAN": -0.31, "LAK": -0.32, "HSE06": -0.32}, "standard_deviation": {"r²SCAN": 0.4, "LAK": 0.41, "HSE06": 0.41}, "least": {"r²SCAN": -0.95, "LAK": -0.97, "HSE06": -0.96}, "most": {"r²SCAN": 0.42, "LAK": 0.46, "HSE06": 0.46}, "mean_by_the_atom's_neighbours,_or_for_a_hydroxyl's_H_by_its_O's": {"GaZn3 (3 values)": {"r²SCAN": -0.18, "LAK": -0.21, "HSE06": -0.21}, "In2Ga (3 values)": {"r²SCAN": -0.65, "LAK": -0.64, "HSE06": -0.65}, "In2Zn (3 values)": {"r²SCAN": -0.63, "LAK": -0.64, "HSE06": -0.64}, "InGaZn (3 values)": {"r²SCAN": -0.51, "LAK": -0.51, "HSE06": -0.54}, "InGaZn2 (3 values)": {"r²SCAN": -0.13, "LAK": -0.14, "HSE06": -0.13}, "InZn3 (3 values)": {"r²SCAN": 0.11, "LAK": 0.1, "HSE06": 0.09}}}, "the Zn 2p shift of a metal with a share of the trapped electrons at charge −1 (with two electrons trapped on metals), with the hole, in eV": {"values": 12, "how_many_of_those_are_of_a_form_that": {"is shallow in r²SCAN, and may ionise in a larger cell": 9, "leaves a lasting rearrangement of the film": 6, "is of a sort that in HSE06 is almost never as stable as charge +1, except in Ga-rich films with no In": 12, "lies over another that a wider search found at its site": 2}, "mean": {"r²SCAN": -0.12, "LAK": -0.21, "HSE06": -0.2}, "standard_deviation": {"r²SCAN": 0.24, "LAK": 0.25, "HSE06": 0.28}, "least": {"r²SCAN": -0.4, "LAK": -0.47, "HSE06": -0.5}, "most": {"r²SCAN": 0.33, "LAK": 0.27, "HSE06": 0.31}}, "the Zn 2p shift of the most changed metal within 4 Å at charge +1, with the hole, in eV": {"values": 13, "how_many_of_those_are_of_a_form_that": {"lies over another that a wider search found at its site": 1, "leaves a lasting rearrangement of the film": 8}, "mean": {"r²SCAN": 0.17, "LAK": 0.18, "HSE06": 0.18}, "standard_deviation": {"r²SCAN": 0.2}, "least": {"r²SCAN": -0.05, "LAK": -0.04, "HSE06": -0.04}, "most": {"r²SCAN": 0.57, "LAK": 0.61, "HSE06": 0.62}, "mean_by_the_atom's_neighbours,_or_for_a_hydroxyl's_H_by_its_O's": {"4 O (9 values)": {"r²SCAN": 0.21, "LAK": 0.21}, "5 O (4 values)": {"r²SCAN": 0.08, "LAK": 0.11, "HSE06": 0.09}}}, "the Zn 2p shift of the nearest metal to an H on metal at charge −1, with the hole, in eV": {"values": 17, "how_many_of_those_are_of_a_form_that": {"is of a sort that usually isn't the lowest at this charge": 17, "relaxes to another structure in HSE06": 1, "leaves a lasting rearrangement of the film": 8}, "mean": {"r²SCAN": 0.11, "LAK": 0.08, "HSE06": 0.1}, "standard_deviation": {"r²SCAN": 0.32, "LAK": 0.34, "HSE06": 0.34}, "least": {"r²SCAN": -0.52, "LAK": -0.58, "HSE06": -0.57}, "most": {"r²SCAN": 0.65, "LAK": 0.66, "HSE06": 0.66}}, "the change from the perfect film in the mean initial-state shift of the O other than a hydroxyl's within 4 Å of the defect at charge +1, in eV": {"values": 29, "how_many_of_those_are_of_a_form_that": {"lies over another that a wider search found at its site": 3, "leaves a lasting rearrangement of the film": 11}, "mean": {"r²SCAN": 0.09}, "standard_deviation": {"r²SCAN": 0.07}, "least": {"r²SCAN": -0.1}}, "the change from the perfect film in the mean initial-state shift of the O other than a hydroxyl's within 4 Å of the defect at charge −1 (with two electrons trapped on metals), in eV": {"values": 29, "how_many_of_those_are_of_a_form_that": {"leaves a lasting rearrangement of the film": 18, "is of a sort that in HSE06 is almost never as stable as charge +1, except in Ga-rich films with no In": 29, "is shallow in r²SCAN, and may ionise in a larger cell": 16, "lies over another that a wider search found at its site": 6, "relaxes to another structure in HSE06": 2}, "mean": {"r²SCAN": -0.07}, "standard_deviation": {"r²SCAN": 0.1}, "most": {"r²SCAN": 0.14}}, "the change from the perfect film in the mean initial-state shift of the O within 4 Å of the defect at charge −1, in eV": {"values": 28, "how_many_of_those_are_of_a_form_that": {"leaves a lasting rearrangement of the film": 13, "is of a sort that usually isn't the lowest at this charge": 28, "relaxes to another structure in HSE06": 1, "lies over another that a wider search found at its site": 1}, "mean": {"r²SCAN": -0.09}, "standard_deviation": {"r²SCAN": 0.09}, "least": {"r²SCAN": -0.21}, "most": {"r²SCAN": 0.16}}, "the change from the perfect film in the number of the cell's O other than a hydroxyl's with an initial-state shift of over +0.8 eV at charge +1": {"values": 29, "how_many_of_those_are_of_a_form_that": {"lies over another that a wider search found at its site": 3, "leaves a lasting rearrangement of the film": 11}, "mean": {"r²SCAN": 0.52}, "standard_deviation": {"r²SCAN": 0.87}, "least": {"r²SCAN": 0.0}, "most": {"r²SCAN": 3.0}}, "the change from the perfect film in the number of the cell's O other than a hydroxyl's with an initial-state shift of over +0.8 eV at charge −1 (with two electrons trapped on metals)": {"values": 29, "how_many_of_those_are_of_a_form_that": {"leaves a lasting rearrangement of the film": 18, "is of a sort that in HSE06 is almost never as stable as charge +1, except in Ga-rich films with no In": 29, "is shallow in r²SCAN, and may ionise in a larger cell": 16, "lies over another that a wider search found at its site": 6, "relaxes to another structure in HSE06": 2}, "mean": {"r²SCAN": 0.24}, "standard_deviation": {"r²SCAN": 0.58}, "least": {"r²SCAN": -1.0}, "most": {"r²SCAN": 2.0}}, "the change from the perfect film in the number of the cell's O with an initial-state shift of over +0.8 eV at charge −1": {"values": 28, "how_many_of_those_are_of_a_form_that": {"leaves a lasting rearrangement of the film": 13, "is of a sort that usually isn't the lowest at this charge": 28, "relaxes to another structure in HSE06": 1, "lies over another that a wider search found at its site": 1}, "mean": {"r²SCAN": 0.07}, "standard_deviation": {"r²SCAN": 0.47}, "least": {"r²SCAN": -1.0}, "most": {"r²SCAN": 2.0}}}